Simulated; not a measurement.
{"formula": "Mn2TeSe3", "space_group": "Pm", "property": "one free layer's structure and bands, and the energy to peel it off the crystal", "method": {"name": "r²SCAN+rVV10", "program": "dft", "known_error": "Layers with moments or a Hubbard U are all but untested against measurement, and in our tests of r²SCAN+rVV10 on others its exfoliation energies lay within the wide scatter of measurements for three crystals and 35% under the one measurement for a fourth, and of gapless layers only graphene has been compared, whose work function it put 0.3 eV too low."}, "notes": ["Energies are for each Å² that the layer has in the crystal.", "The layer is polar, so its work functions are for its lower face and then its upper one, by the heights in its structure.", "The layer's values leave out spin–orbit coupling.", "The free layer keeps the order of spins that it has within the crystal, and no other was tried.", "r²SCAN can give a metal moments that the real one lacks, so the layer's may be false, and so may the bands that it has with them.", "The shortest contact between the crystal's layers is Te–Se.", "The layer was relaxed with about 14 Å of vacuum between its images, keeping its symmetry, and wasn't tested for distortions or unstable vibrations. Its cell is converged to about 0.3% by its stress, with any steps made between relaxations in fixed cells.", "The space group and the ground state are the bulk crystal's, as are the sizes of the errors in the later notes, though their warnings about the method hold for the layer too.", "The remaining notes are on the crystal's structure and ground state.", "Without a U, r²SCAN+rVV10 can turn an insulating sulfide or selenide with moments into a metal, as r²SCAN did GaV₄S₈ in our tests, though most such metals had no gap in HSE06 either.", "r²SCAN+rVV10 can give a metal moments that are too large, or that the real one lacks, and can choose the wrong order.", "r²SCAN's large moments on Mn made several metals' volumes over 5% too large in our tests."], "values": {"exfoliation_energy_meV_per_Å2": 22.7, "exfoliation_energy_meV_per_atom": 88, "layer_band_gap_eV": 0.0, "layer_states_at_fermi_level_per_eV_per_atom": 0.33, "layer_work_function_eV": [5.33, 4.88], "layer_step_in_vacuum_level_eV": 0.44, "layer_magnetic_order": "ferromagnetic", "layer_net_moment_μB_per_formula_unit": 6.04, "layer_thickness_between_outermost_nuclei_Å": 3.07, "layer_strain_when_freed_percent": {"least": -1.9, "greatest": -1.6}, "layer_spacing_in_the_crystal_Å": 5.76, "shortest_contact_between_layers_Å": 3.46}, "structure": {"free_layer": {"layer_group_in_its_standard_setting": "pm11", "cell": {"a": 3.574, "b": 6.245, "gamma": 90.0}, "columns": ["element", "x", "y", "height_Å", "moment_within_its_sphere_μB"], "atoms": [["Mn", 0.5, 0.5978, -0.13, 3.32], ["Mn", 0.0, 0.0814, -0.108, 3.27], ["Te", 0.0, 0.42, 1.534, -0.2], ["Se", 0.0, 0.7567, -1.534, -0.12], ["Se", 0.5, 0.258, -1.435, -0.15], ["Se", 0.5, 0.922, 1.298, -0.15]], "relaxed_in": "r²SCAN+rVV10"}, "bulk_crystal": {"cell": {"a": 6.346, "b": 3.644, "c": 5.757, "beta": 89.88}, "sites": [["Mn", "1a", 0, 0, 0], ["Mn", "1b", 0.4793, 0.5, 0.0057], ["Te", "1a", 0.6567, 0, 0.7233], ["Se", "1a", 0.3244, 0, 0.2478], ["Se", "1b", 0.1588, 0.5, 0.7596], ["Se", "1b", 0.8201, 0.5, 0.2232]], "relaxed_in": "r²SCAN+rVV10", "starting_structure": "a calculated one from the Open Quantum Materials Database"}}, "ground_state": {"method": "r²SCAN+rVV10", "program": "dft", "energy_above_hull_meV_per_atom": 42, "magnetic_order": "ferromagnetic"}, "run_times": {"this_property": ["r²SCAN+rVV10 single point, 11 runs (6 atoms, spin-polarised): from 10 s (144 k-points, cell with vacuum) to 88 s (1,620 k-points) on 16 vCPUs (AMD EPYC), summing to 9.2 min.", "r²SCAN+rVV10 relaxation in a fixed cell, 5 runs (6 atoms, 135 k-points, spin-polarised, cell with vacuum, 4 steps): 23 to 24 s each on 16 vCPUs (AMD EPYC), summing to 1.9 min.", "r²SCAN+rVV10 single point with band energies, 2 runs (6 atoms, 144 k-points, spin-polarised, cell with vacuum): 20 s (bands at 22 k-points) and 35 s (bands at 168 k-points) on 16 vCPUs (AMD EPYC).", "Together these used 3.2 vCPU-hours."]}}